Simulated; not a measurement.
{"formula": "LaRuIn4", "space_group": "Cmcm", "property": "electric field gradients and quadrupole couplings", "method": {"name": "r²SCAN", "program": "dft", "known_error": "In our tests on 74 crystals, 83 quadrupole couplings of various elements lay typically 10% from the measured ones, and within 25% four times in five, though small ones can be far off."}, "notes": ["The gradients are for atoms at rest. Vzz is the tensor's principal value of largest size. A coupling is the size of eQVzz/h, for the isotope's tabulated quadrupole moment Q (Stone, IAEA, INDC(NDS)-0833, 2021). A site's number counts its element's sites in the structure's order.", "Spin–orbit coupling is left out, which can move the gradients at and beside In. In our tests it moved some heavy elements' by next to nothing, and Bi's in Bi₂Se₃ by over half."], "caution": "Some of these results are doubtful; see the notes after them.", "structure": {"cell": {"a": 4.506, "b": 17.21, "c": 7.395}, "sites": [["La", "4c", 0, 0.3761, 0.25], ["Ru", "4c", 0, 0.7281, 0.25], ["In", "4a", 0, 0, 0], ["In", "4c", 0, 0.5734, 0.25], ["In", "8f", 0, 0.1863, 0.0514]], "relaxed_in": "r²SCAN", "starting_structure": "a calculated one from the Alexandria database"}, "values": {"sites": {"La": {"Vzz_1e21_V_per_m2": 9.21, "asymmetry": 0.28, "isotope": "139La", "quadrupole_coupling_size_MHz": 45.9, "highest_NQR_line_MHz": 9.75}, "Ru": {"Vzz_1e21_V_per_m2": -3.39, "asymmetry": 0.82, "isotope": "101Ru", "quadrupole_coupling_size_MHz": 37.7, "highest_NQR_line_MHz": 10.3}, "In1": {"Vzz_1e21_V_per_m2": 8.83, "asymmetry": 0.93, "Vzz_axis": "at 48° to its shortest bond (to In)", "isotope": "115In", "quadrupole_coupling_size_MHz": 165, "highest_NQR_line_MHz": 25.4}, "In2": {"Vzz_1e21_V_per_m2": -20.2, "asymmetry": 0.24, "Vzz_axis": "along b (towards a neighbouring Ru)", "isotope": "115In", "quadrupole_coupling_size_MHz": 378, "highest_NQR_line_MHz": 62.6}, "In3": {"Vzz_1e21_V_per_m2": 11.8, "asymmetry": 0.6, "Vzz_axis": "along b", "isotope": "115In", "quadrupole_coupling_size_MHz": 220, "highest_NQR_line_MHz": 35.5}}}, "ground_state": {"method": "r²SCAN", "program": "dft", "energy_above_hull_meV_per_atom": 35, "magnetic_order": "none"}, "notes_on_the_results": {"notes": ["By Löwdin's projections, In1's p orbital along the axis of Vzz holds 0.58 electrons, and the two across it 0.70 each on average; In2's p orbital along the axis of Vzz holds 0.78 electrons, and the two across it 0.59 each on average; In3's p orbital along the axis of Vzz holds 0.62 electrons, and the two across it 0.72 each on average. These counts move charge from anions to cations, so they compare only between sites with like neighbours, and to about 0.03 electron. In our tests an imbalance of under 0.2 electron followed the gradient poorly.", "At La and Ru, a coarser mesh of k-points may change the gradient by up to a quarter, or by 0.04 × 10²¹ V/m² where it is small.", "Where the asymmetry is near 1, Vzz's sign and axis say little."]}, "run_times": {"this_property": ["r²SCAN single point with electric field gradients, 2 runs (12 atoms): 15 s (756 k-points) and 20 s (360 k-points) on 16 vCPUs.", "r²SCAN single point (12 atoms, 360 k-points): 12 s on 16 vCPUs (AMD EPYC).", "Together these used 13 vCPU-minutes."]}}